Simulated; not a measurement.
{"formula": "Mg2SiO4", "space_group": "Pnma", "property": "relaxed structure and ground state", "method": {"name": "PBE", "program": "dft", "in_general": "The crystal is relaxed with density functional theory in a plane-wave PAW code, using PBE, a GGA functional, with spin. DFT starts from a learned potential's guess (PET-MAD or PET-OMat) where that lies near the starting structure, and from the starting structure too where the guess goes far. A few collinear magnetic orders are tried wherever a moment survives, and the relaxation keeps the starting symmetry unless such an order lowers it. All this is at 0 K, for perfectly ordered crystals, without zero-point energy, spin–orbit coupling, a Hubbard U or long-range dispersion forces."}, "structure": {"cell": {"a": 10.324, "b": 6.046, "c": 4.8}, "sites": [["Mg", "4a", 0, 0, 0], ["Mg", "4c", 0.2225, 0.25, 0.4919], ["Si", "4c", 0.4064, 0.25, 0.9258], ["O", "4c", 0.0531, 0.25, 0.7224], ["O", "4c", 0.4084, 0.25, 0.2658], ["O", "8d", 0.1628, 0.5331, 0.277]], "relaxed_in": "PBE", "starting_structure": "a measured one from the Crystallography Open Database", "before_relaxation": {"space_group": "Pnma", "cell": {"a": 10.201, "b": 5.983, "c": 4.755}, "sites": [["Mg", "4a", 0, 0, 0], ["Mg", "4c", 0.2227, 0.25, 0.4915], ["Si", "4c", 0.406, 0.25, 0.9264], ["O", "4c", 0.0531, 0.25, 0.7211], ["O", "4c", 0.4084, 0.25, 0.2653], ["O", "8d", 0.1627, 0.5332, 0.2778]]}}, "values": {"volume_Å3_per_atom": 10.7, "density_g_per_cm3": 3.12, "formation_energy_eV_per_atom": -2.806, "band_gap_eV": 4.66, "least_direct_gap_eV": 4.66, "magnetic_order": "none"}, "measured": ["Measured at an unlisted temperature: a = 10.201 Å, b = 5.983 Å and c = 4.755 Å (Yamazaki and Toraya, Journal of Applied Crystallography, 1999; COD 9014297). The relaxed volume is 3.2% larger. In the measured cell, the relaxed fractional coordinates put every atom within 0.01 Å of its measured place."], "notes_on_the_results": {"notes": ["Relaxed Mg₂SiO₄: space group Pnma, 28 atoms in the primitive cell, 10.70 Å³ per atom, 3.12 g/cm³", "Neighbours: Mg1 has 6 O (2 at 2.09, 2 at 2.11 and 2 at 2.15 Å) [MgO₆ octahedron, angles 75 to 105°]. Mg2 has 6 O at 2.07 to 2.23 Å [MgO₆ octahedron, angles 72 to 110°]. Si has 4 O (1 at 1.63, 2 at 1.66 and 1 at 1.67 Å) [SiO₄ tetrahedron, angles 102 to 116°]. O1 has 1 Si at 1.67 Å and 3 Mg (1 at 2.07 and 2 at 2.09 Å). O2 has 1 Si at 1.63 Å and 3 Mg (2 at 2.11 and 1 at 2.20 Å). O3 has 1 Si at 1.66 Å and 3 Mg (1 at 2.09, 1 at 2.15 and 1 at 2.23 Å). The shortest Mg–Si distance is 2.72 Å, Mg–Mg 3.02 Å and Si–Si 3.66 Å.", "Formation energy: −2.806 eV per atom, from hcp Mg (space group P6_3/mmc), Si (space group Fd-3m) and O₂ molecules.", "Magnetism: no moments survive from a start with parallel spins.", "Band gap (PBE): 4.66 eV, direct, at Γ."]}, "run_times": {"this_calculation": ["PBE single point, 2 runs (28 atoms): 19 s (120 k-points) and 26 s (36 k-points, spin-polarised) on 4 vCPUs (Intel Xeon).", "PBE relaxation (28 atoms, 36 k-points, 6 steps): 52 s on 4 vCPUs (Intel Xeon).", "PBE single point with band energies (28 atoms, 36 k-points, bands at 72 k-points): 5 s on 16 vCPUs (AMD EPYC).", "PBE single point with band energies (28 atoms, 36 k-points, bands at 4 k-points): 11 s on 4 vCPUs (Intel Xeon).", "Together these used 8.5 vCPU-minutes."]}}